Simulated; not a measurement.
{"formula": "Cs2PdF6", "space_group": "Fm-3m", "property": "band gap", "method": {"name": "HSE06, without phonons or spin–orbit coupling, but for the values that name the coupling", "program": "dft", "known_error": "We have no test on such crystals, and in our tests on nine compounds of Pd, Pt or Ir without moments, none an oxide, fluoride or chloride, HSE06 missed the measured gap by 0.3 eV on average, either way."}, "notes": ["If this gap lies between the filled and the empty d levels of Pd, excitations within that shell can absorb light far below it."], "caution": "The crystal's structure or ground state is in some doubt; see the notes after the results.", "structure": {"cell": {"a": 9.012}, "sites": [["Cs", "8c", 0.25, 0.25, 0.25], ["Pd", "4a", 0, 0, 0], ["F", "24e", 0.213, 0, 0]], "relaxed_in": "r²SCAN", "starting_structure": "a measured one from the Crystallography Open Database"}, "values": {"band_gap_eV": 4.57, "gap_type": "indirect", "valence_top_at": "Γ", "conduction_bottom_at": "X", "least_direct_gap_eV": 4.68, "least_direct_gap_at": "X", "band_gap_with_spin_orbit_eV": 4.5}, "ground_state": {"method": "r²SCAN", "program": "dft", "energy_above_hull_meV_per_atom": 0, "band_gap_eV": 2.82, "magnetic_order": "none"}, "notes_on_the_results": {"notes": ["The gap with spin–orbit coupling is HSE06's, less the 0.07 eV that the coupling takes from the gap in r²SCAN on this structure.", "The remaining notes are on the crystal's structure and ground state.", "Only estimates put some other structures of this formula higher, so one may still be lower. They rest partly on a stored DFT result in the DFT code's r²SCAN+rVV10, shifted by a fit to the scale of the DFT code's r²SCAN, and partly on a structure that a learned potential relaxed, and DFT didn't."]}, "run_times": {"this_property": ["HSE06 single point (9 atoms, 4×4×4 k-mesh): 8 s on 16 vCPUs (AMD EPYC).", "r²SCAN+SOC single point with band energies (9 atoms, 4×4×4 k-mesh, with a search for the band edges over many further k-points): 4 s on 16 vCPUs (AMD EPYC).", "Together these used 3.2 vCPU-minutes.", "Of these, the runs added for a study of the band edges with spin–orbit coupling (methods run: r²SCAN+SOC) used 64 vCPU-seconds.", "A calculation may also rest on runs that weren't added for it."]}}